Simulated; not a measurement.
{"formula": "C22H16F6O2S2", "space_group": "P-1", "property": "refractive index and optical absorption", "method": {"name": "r²SCAN+rVV10 by independent particles, moved to HSE06's gap, without excitons, local fields, phonons or spin–orbit coupling", "program": "dft", "known_error": "In our tests on three crystals of molecules or rare-gas atoms the refractive index was 6 to 9% too high, partly because their relaxed cells are denser than the measured ones."}, "notes": ["Local fields, which are strong in a molecule or a molecular ion, would lower the index most along its bonds, and can halve the birefringence, though they hardly changed a carbonate's.", "The onsets rest on HSE06's gap, which is too narrow in such crystals, and leave out excitons, which lower a real edge and so take back much of that error, or reverse it. In our two tests, that gap lay 0.3 and 0.4 eV above the measured edge of absorption.", "Coordinates of k are in the reciprocal axes of the conventional cell.", "The remaining notes are on the crystal's structure and ground state.", "In a crystal of molecules, the gap in r²SCAN+rVV10 was typically 35 to 45% narrower than by G₀W₀ in our tests."], "values": {"refractive_index_at_long_wavelengths": 1.81, "electronic_permittivity": 3.27, "refractive_index_at_589_nm": 1.9, "refractive_index_at_589_nm_by_polarisation": {"at 34° from c": 1.59, "at 45° from a": 1.85, "at 28° from b": 2.21}, "birefringence_at_long_wavelengths": 0.469, "birefringence_at_589_nm": 0.617, "abbe_number": 9.1, "onset_of_direct_absorption_at_1_per_μm_eV": 3.1, "onset_above_band_gap_eV": 0.01, "onset_of_direct_absorption_at_10_per_μm_eV": 3.15, "direct_absorption_at_589_nm_per_μm": 0, "efficiency_of_an_ideal_solar_cell_0.5_μm_thick_by_direct_absorption_percent": 2.6}, "structure": {"cell": {"a": 6.799, "b": 8.523, "c": 10.072, "alpha": 90.95, "beta": 109.15, "gamma": 114.6}, "sites": [["C", "2i", 0.0127, 0.4557, 0.1816], ["C", "2i", 0.1633, 0.9073, 0.6128], ["C", "2i", 0.1923, 0.7714, 0.5586], ["C", "2i", 0.3057, 0.1622, 0.939], ["C", "2i", 0.315, 0.526, 0.4083], ["C", "2i", 0.3558, 0.0563, 0.7025], ["C", "2i", 0.3656, 0.3946, 0.3682], ["C", "2i", 0.4145, 0.7808, 0.593], ["C", "2i", 0.394, 0.0672, 0.3182], ["C", "2i", 0.4216, 0.9309, 0.2637], ["C", "2i", 0.452, 0.6359, 0.5428], ["H", "2i", -0.01, 0.8969, 0.5861], ["H", "2i", 0.0743, 0.6837, 0.8154], ["H", "2i", 0.0406, 0.6567, 0.4901], ["H", "2i", 0.1178, 0.4993, 0.8688], ["H", "2i", 0.1272, 0.4775, 0.1215], ["H", "2i", 0.2193, 0.0534, 0.2924], ["H", "2i", 0.2653, 0.3151, 0.2628], ["H", "2i", 0.2711, 0.8149, 0.1956], ["O", "2i", 0.1398, 0.5572, 0.3214], ["S", "2i", 0.315, 0.2292, 0.7709], ["F", "2i", 0.1451, -0.0031, 0.9244], ["F", "2i", 0.2531, 0.2696, 1.005], ["F", "2i", 0.5091, 0.173, 0.0272]], "relaxed_in": "r²SCAN+rVV10", "starting_structure": "a measured one from the Crystallography Open Database"}, "ground_state": {"method": "r²SCAN+rVV10", "program": "dft", "energy_above_hull_meV_per_atom": 257, "magnetic_order": "none"}, "notes_on_the_results": {"notes": ["Every transition is moved up by 0.70 eV, which makes the least direct gap 3.10 eV, as in HSE06. That is also its band gap, to within 0.02 eV.", "The transition across r²SCAN+rVV10's least direct gap, at the zone-boundary point k = (0.5, −0.5, 0), is allowed: its Kane energy 2|p|²/m is 1.35 eV, as a mean over polarisations.", "Some polarisation reaches 1 per μm at 3.10 eV, and each has done so by 3.97 eV. But they don't all reach it at once until 4.63 eV.", "Up to 10 eV, the mean ε₂, smoothed by 0.1 eV, has 5 peaks, of which the lowest in energy and the most prominent are 3.2 at 3.3 eV, 2.8 at 4.2 eV, 3.2 at 5.8 eV and 1.4 at 8.7 eV.", "Sunlight (AM1.5G) offers 1.4 mA/cm² above the band gap of 3.09 eV, of which a film 500 nm thick on a mirror, with no reflection at its front, absorbs 1.0. With only the radiative loss of a perfect absorber with that gap, a film's efficiency would be 2.6%.", "The remaining notes are on the crystal's structure and ground state.", "Its volume ends 9% smaller than in the measured structure from which it began. The calculation leaves out thermal and zero-point expansion."]}, "run_times": {"this_property": ["HSE06 single point with band energies (48 atoms, 18 k-points, bands at 6 k-points): 30 s on 16 vCPUs (AMD EPYC).", "r²SCAN+rVV10 single point with independent-particle optics (48 atoms, 48 k-points, 203 bands, k·p interpolation between the k-points): 51 s on 16 vCPUs (AMD EPYC).", "r²SCAN+rVV10 single point with independent-particle optics (48 atoms, 48 k-points, 1 k-point for the optics, 63 empty bands): 31 s on 16 vCPUs (AMD EPYC).", "Together these used 30 vCPU-minutes."]}}